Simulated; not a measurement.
{"molecule": "CoCp(CO)(py)", "what": "How carbonyl(cyclopentadienyl)(pyridine)cobalt ionises, takes up an electron and breaks into ions, in the gas", "formula": "C11H10CoNO", "ligands": {"Cp": "cyclopentadienyl", "CO": "carbonyl", "py": "pyridine"}, "about": "Each species is calculated as one molecule in vacuum, in its lowest form found. Molecules are chosen to fill series, and some have never been made.", "series": ["The ions of MCp(CO)(py), in the gas", "The ions of CoCp(CO)L (L neutral), in the gas", "Ions by the loss of Cp from MCp(CO)(py), in the gas", "Ions by the loss of Cp from CoCp(CO)L (L neutral), in the gas", "Ions by the loss of CO from MCp(CO)(py), in the gas", "Ions by the loss of CO from CoCp(CO)L (L neutral), in the gas", "Ions by the loss of py from MCp(CO)(py), in the gas", "Ions by the loss of L from CoCp(CO)L (L neutral), in the gas"], "method": {"program": "PySCF 2.15.1, with density fitting. Our own code converges most of its orbitals, by direct minimisation, moves the atoms, and does some of its sums in a faster order.", "structures": "Relaxed in ωB97X-D3(BJ) and def2-TZVP (def2-SVP on C and H past 12 atoms), with core potentials beyond Kr, and with diffuse s and p functions for an anion. Differences of its forces gave the harmonic vibrations. Hirshfeld's charges and spins rest on spherical, spin-restricted Hartree–Fock atoms in their ground configurations, with fractional fillings.", "search": "A neutral's shapes, conformers and spins were searched with the learned potential OrbMol-v2, and then with DFT. Each ion was relaxed in its likely spins, first in def2-SVP, from the neutral's structure, from forms that the potential proposed and, with up to 8 atoms, from stretched and bent ones. It's the lowest form that any start reached, even if its bonds changed. Other isomers weren't searched for, and may lie lower.", "energies": "Differences of single points on those structures, with all electrons and scalar relativity (X2C), in x2c-TZVPPall with diffuse s, p and d functions (on H, x2c-TZVPall with a diffuse s). Each electronic state is the lowest found in ωB97X-D3(BJ), and the other methods start from it. Open shells are unrestricted, and so is a singlet where that was found to lower it. The main method is ωB97M-V, whose VV10 term is added after convergence, and B2GP-PLYP is a double hybrid. Each species has the spin that is lowest in ωB97M-V, unless all three other functionals put another lower. PBE0, and r²SCAN more so, tend to spread a hole or an extra electron too widely, which makes such ions too stable. An anion counts only if it holds its electron, in ωB97M-V and at its own structure, since the energy of one that doesn't depends on the basis.", "shared_terms": "Every method's value includes the same spin–orbit shift, from two-component X2C with Boettger's screening, in a split-valence basis, with 30% exact and 70% non-collinear Slater exchange, whose spin part is scaled where a transition metal's spin would otherwise change. In tests that scaling itself lowered a state by up to 0.14 eV (2% of an ionisation energy), and which states had it isn't recorded. The shift can also miss much of a degenerate level's lowering, which matters most in small radicals of heavy metals. Adiabatic values and thresholds are for 0 K, with the same unscaled zero-point energies. Vertical ones have none. An affinity is positive where the anion lies below the neutral.", "neutrals_whose_search_was_refined_in_PBE0-D3(BJ)_in_dft": ["CoCp(CO)(py)", "Cp", "CoCp(py)", "CO", "CoCp(CO)", "pyridine"]}, "checks_against_measurements": ["On 24 measured vertical ionisation energies of transition metals' compounds (d⁰ and d¹⁰ halides and oxides, metallocenes and two carbonyls), ωB97M-V is off by a mean of 0.22 eV (2.3%), which passes the limit of 5% that was set beforehand, as do its trends. It had no case like this one, so this counts as unchecked.", "On 23 measured adiabatic ionisation energies of transition metals' compounds (small oxides, carbonyls, Cp compounds and three monofluorides), ωB97M-V is off by a mean of 0.22 eV (2.9%), which passes the limit of 5% that was set beforehand, as do its trends. It had no case like this one, so this counts as unchecked.", "On 36 measured adiabatic electron affinities of transition metals' compounds (mostly oxides and carbonyls, with only two halides), ωB97M-V is off by a mean of 0.20 eV (9.8%), which passes the limit of 12% that was set beforehand, as do its trends. It had no case like this one, so this counts as unchecked.", "On 14 measured vertical detachment energies (two thirds of them of metal halides' closed-shell anions), ωB97M-V is off by a mean of 0.13 eV (2.7%), but that is too few to judge. It gave no value for 1 more. Its mean signed error is -2.0%, and its largest is 0.22 eV. Its differences between related molecules are 17% off, and 5 of the 5 that are clearly not zero have the right sign. The other methods' mean errors are PBE0-D3(BJ) 11.1% on 14, r²SCAN-D4 15.0% on 14, B2GP-PLYP-D3(BJ) 5.4% on 14, CCSD(T) 1.2% on 14.", "On 16 measured thresholds of dissociative ionisation (of halomethanes, three hydrides and three carbonyls), ωB97M-V is off by a mean of 0.25 eV (2.1%), which passes the limit of 3% that was set beforehand, as do its trends. It had no case like this one, so this counts as unchecked.", "Vertical affinities and the other thresholds have no check of their own."], "check_of_the_search": "120 of these molecules, of up to 25 atoms, were drawn at random and calculated again from other starts, with twice the search. Of 63 main-group ones, 59 kept their ionisation energies and adiabatic affinity within 0.05 eV (about 0.5% of an ionisation energy), and in 1 a value changed by over 0.2 eV or only one search found the ion. Of 57 with a transition metal, 54 kept their ionisation energies and adiabatic affinity within 0.05 eV (about 0.5% of an ionisation energy), and in none a value changed by over 0.2 eV or only one search found the ion.", "check_in_a_second_code": "Psi4 1.11 repeated ωB97M-V's single points for 56 small molecules drawn at random, from its own first guess and with no search for the electronic state. Of 99 adiabatic ionisation energies and affinities, 88 agree within 0.02 eV (about 0.2% of an ionisation energy, or 1% of an affinity), and 9 differ by over 0.1 eV. In 8 of those Psi4's total energies are the higher, as they would be if it stopped in a higher state. The median difference is 0.3 meV. ", "doubts": ["Some of these results are doubtful; see the notes after them."], "ionisation": {"vertical_ionisation_energy": {"eV": {"ωB97M-V": 6.04, "PBE0-D3(BJ)": 6.08, "r²SCAN-D4": 5.94, "B2GP-PLYP-D3(BJ)": 5.9}, "agreement": "They agree on its sign, and span 0.18 eV (3% of ωB97M-V's).", "of_which_eV": {"spin–orbit": -0.01}}, "adiabatic_ionisation_energy": {"eV": {"ωB97M-V": 5.51, "PBE0-D3(BJ)": 5.55, "r²SCAN-D4": 5.41, "B2GP-PLYP-D3(BJ)": 5.04}, "agreement": "They agree on its sign, and span 0.51 eV (9% of ωB97M-V's).", "of_which_eV": {"zero-point": 0.09, "spin–orbit": 0.0}}, "the_ion's_relaxation_from_the_neutral's_structure_in_ωB97M-V_eV": -0.63, "the_orbital_that_is_emptied_in_ωB97M-V": {"percent_on": {"Co 3d": 47, "C 2p": 38, "C 2s": 4, "N 2p": 4}, "rms_radius_Å": 1.8, "without_that_electron_it_is_a": "doublet"}}, "attachment": {"vertical_electron_affinity": {"eV": {"ωB97M-V": 0.12, "PBE0-D3(BJ)": 0.31, "r²SCAN-D4": 0.59, "B2GP-PLYP-D3(BJ)": -0.11}, "agreement": "They disagree on its sign, and span 0.70 eV (583% of ωB97M-V's).", "of_which_eV": {"spin–orbit": 0.0}}, "adiabatic_electron_affinity": {"eV": {"ωB97M-V": 0.56, "PBE0-D3(BJ)": 0.7, "r²SCAN-D4": 0.95, "B2GP-PLYP-D3(BJ)": 0.31}, "agreement": "They agree on its sign, and span 0.64 eV (114% of ωB97M-V's).", "of_which_eV": {"zero-point": 0.14, "spin–orbit": 0.0}}, "anion's_vertical_detachment_energy": {"eV": {"ωB97M-V": 0.8, "PBE0-D3(BJ)": 0.93, "r²SCAN-D4": 1.11, "B2GP-PLYP-D3(BJ)": 0.57}, "agreement": "They agree on its sign, and span 0.54 eV (68% of ωB97M-V's).", "of_which_eV": {"spin–orbit": 0.0}}, "the_ion's_relaxation_from_the_neutral's_structure_in_ωB97M-V_eV": -0.3, "the_extra_electron's_orbital_in_the_relaxed_anion_in_ωB97M-V": {"percent_on": {"C 2p": 69, "N 2p": 22, "Co 3d": 4, "beyond the free atoms' filled and partly filled shells": 4}, "rms_radius_Å": 2.1, "without_that_electron_it_is_a": "triplet"}}, "breaking": {"a_threshold_is": "The least energy that an electron has to bring, for two parts at rest in their lowest forms. An ion can appear later than that, since no barrier or rate of breaking is calculated, and attachment happens only at the molecule's resonances, which aren't calculated either. A negative threshold means that the step gives out energy. To break a bond into neutrals or an ion pair, an electron usually has to excite the molecule first, which can take several eV more than the energy given. Only the breaks that are listed were calculated, and another, such as one within a ligand or the loss of H2 or HX, may need less.", "breaks": [{"parts": [{"species": "Co(CO)(py)", "name": "carbonyl(pyridine)cobalt", "spins": {"Co(CO)(py)": "doublet", "Co(CO)(py)⁺": "triplet", "Co(CO)(py)⁻": "singlet"}, "in_ωB97M-V_eV": {"adiabatic ionisation energy": 5.38, "adiabatic electron affinity": 0.69}}, {"species": "Cp", "name": "cyclopentadienyl radical", "spins": {"Cp": "doublet", "Cp⁺": "triplet", "Cp⁻": "singlet"}, "in_ωB97M-V_eV": {"adiabatic ionisation energy": 8.32, "adiabatic electron affinity": 1.78}}], "thresholds": [{"bond dissociation energy at 0 K": "CoCp(CO)(py) → Co(CO)(py) + Cp", "eV": {"ωB97M-V": 2.9, "PBE0-D3(BJ)": 2.81, "r²SCAN-D4": 2.65, "B2GP-PLYP-D3(BJ)": 2.77}, "agreement": "They agree on its sign, and span 0.25 eV (9% of ωB97M-V's).", "of_which_eV": {"zero-point": -0.13, "spin–orbit": -0.01}}, {"dissociative ionisation": "e⁻ + CoCp(CO)(py) → Co(CO)(py)⁺ + Cp + 2 e⁻", "eV": {"ωB97M-V": 8.28, "PBE0-D3(BJ)": 8.28, "r²SCAN-D4": 8.57, "B2GP-PLYP-D3(BJ)": 7.63}, "agreement": "They agree on its sign, and span 0.94 eV (11% of ωB97M-V's).", "of_which_eV": {"zero-point": -0.12, "spin–orbit": 0.0}, "dissociation_energy_of_CoCp(CO)(py)⁺_into_these_in_ωB97M-V_eV": 2.77}, {"dissociative ionisation": "e⁻ + CoCp(CO)(py) → Co(CO)(py) + Cp⁺ + 2 e⁻", "eV": {"ωB97M-V": 11.22, "PBE0-D3(BJ)": 11.05, "r²SCAN-D4": 10.85, "B2GP-PLYP-D3(BJ)": 10.95}, "agreement": "They agree on its sign, and span 0.37 eV (3% of ωB97M-V's).", "of_which_eV": {"zero-point": -0.05, "spin–orbit": -0.01}, "dissociation_energy_of_CoCp(CO)(py)⁺_into_these_in_ωB97M-V_eV": 5.71}, {"dissociative attachment": "e⁻ + CoCp(CO)(py) → Co(CO)(py)⁻ + Cp", "eV": {"ωB97M-V": 2.21, "PBE0-D3(BJ)": 2.01, "r²SCAN-D4": 1.76, "B2GP-PLYP-D3(BJ)": 1.91}, "agreement": "They agree on its sign, and span 0.45 eV (20% of ωB97M-V's).", "of_which_eV": {"zero-point": -0.25, "spin–orbit": -0.01}, "dissociation_energy_of_CoCp(CO)(py)⁻_into_these_in_ωB97M-V_eV": 2.77}, {"dissociative attachment": "e⁻ + CoCp(CO)(py) → Co(CO)(py) + Cp⁻", "eV": {"ωB97M-V": 1.12, "PBE0-D3(BJ)": 1.08, "r²SCAN-D4": 0.97, "B2GP-PLYP-D3(BJ)": 0.93}, "agreement": "They agree on its sign, and span 0.19 eV (17% of ωB97M-V's).", "of_which_eV": {"zero-point": -0.12, "spin–orbit": -0.01}, "dissociation_energy_of_CoCp(CO)(py)⁻_into_these_in_ωB97M-V_eV": 1.68}, {"ion pair": "e⁻ + CoCp(CO)(py) → Co(CO)(py)⁺ + Cp⁻ + e⁻", "eV": {"ωB97M-V": 6.5, "PBE0-D3(BJ)": 6.55, "r²SCAN-D4": 6.89, "B2GP-PLYP-D3(BJ)": 5.8}, "agreement": "They agree on its sign, and span 1.09 eV (17% of ωB97M-V's).", "of_which_eV": {"zero-point": -0.12, "spin–orbit": 0.0}}]}, {"parts": [{"species": "CoCp(py)", "name": "(cyclopentadienyl)(pyridine)cobalt", "spins": {"CoCp(py)": "triplet", "CoCp(py)⁺": "quartet", "CoCp(py)⁻": "doublet"}, "in_ωB97M-V_eV": {"adiabatic ionisation energy": 5.44, "adiabatic electron affinity": 0.63}}, {"species": "CO", "name": "carbon monoxide", "spins": {"CO": "singlet", "CO⁺": "doublet"}, "in_ωB97M-V_eV": {"adiabatic ionisation energy": 14.21}, "notes": ["No form of CO⁻ was found that holds its electron and lies less than 1 eV above CO, in ωB97X-D3(BJ) and without zero-point energy."]}], "thresholds": [{"bond dissociation energy at 0 K": "CoCp(CO)(py) → CoCp(py) + CO", "eV": {"ωB97M-V": 1.01, "PBE0-D3(BJ)": 1.22, "r²SCAN-D4": 1.44, "B2GP-PLYP-D3(BJ)": 0.46}, "agreement": "They agree on its sign, and span 0.98 eV (97% of ωB97M-V's).", "of_which_eV": {"zero-point": -0.08, "spin–orbit": 0.0}}, {"dissociative ionisation": "e⁻ + CoCp(CO)(py) → CoCp(py)⁺ + CO + 2 e⁻", "eV": {"ωB97M-V": 6.46, "PBE0-D3(BJ)": 6.65, "r²SCAN-D4": 7.18, "B2GP-PLYP-D3(BJ)": 6.32}, "agreement": "They agree on its sign, and span 0.86 eV (13% of ωB97M-V's).", "of_which_eV": {"zero-point": -0.03, "spin–orbit": -0.01}, "dissociation_energy_of_CoCp(CO)(py)⁺_into_these_in_ωB97M-V_eV": 0.95}, {"dissociative ionisation": "e⁻ + CoCp(CO)(py) → CoCp(py) + CO⁺ + 2 e⁻", "eV": {"ωB97M-V": 15.23, "PBE0-D3(BJ)": 15.2, "r²SCAN-D4": 15.28, "B2GP-PLYP-D3(BJ)": 14.48}, "agreement": "They agree on its sign, and span 0.80 eV (5% of ωB97M-V's).", "of_which_eV": {"zero-point": -0.07, "spin–orbit": 0.0}, "dissociation_energy_of_CoCp(CO)(py)⁺_into_these_in_ωB97M-V_eV": 9.72}, {"dissociative attachment": "e⁻ + CoCp(CO)(py) → CoCp(py)⁻ + CO", "eV": {"ωB97M-V": 0.38, "PBE0-D3(BJ)": 0.59, "r²SCAN-D4": 0.78, "B2GP-PLYP-D3(BJ)": -0.07}, "agreement": "They disagree on its sign, and span 0.85 eV (224% of ωB97M-V's).", "of_which_eV": {"zero-point": -0.22, "spin–orbit": 0.0}, "dissociation_energy_of_CoCp(CO)(py)⁻_into_these_in_ωB97M-V_eV": 0.94}, {"ion pair": "e⁻ + CoCp(CO)(py) → CoCp(py)⁻ + CO⁺ + e⁻", "eV": {"ωB97M-V": 14.6, "PBE0-D3(BJ)": 14.57, "r²SCAN-D4": 14.62, "B2GP-PLYP-D3(BJ)": 13.95}, "agreement": "They agree on its sign, and span 0.67 eV (5% of ωB97M-V's).", "of_which_eV": {"zero-point": -0.22, "spin–orbit": 0.0}}]}, {"parts": [{"species": "CoCp(CO)", "name": "carbonyl(cyclopentadienyl)cobalt", "spins": {"CoCp(CO)": "triplet", "CoCp(CO)⁺": "quartet", "CoCp(CO)⁻": "doublet"}, "in_ωB97M-V_eV": {"adiabatic ionisation energy": 7.19, "adiabatic electron affinity": 0.83}}, {"species": "pyridine", "name": "pyridine", "spins": {"pyridine": "singlet", "pyridine⁺": "doublet"}, "in_ωB97M-V_eV": {"adiabatic ionisation energy": 9.12}, "notes": ["No form of pyridine⁻ was found that holds its electron and lies less than 1 eV above pyridine, in ωB97X-D3(BJ) and without zero-point energy."]}], "thresholds": [{"bond dissociation energy at 0 K": "CoCp(CO)(py) → CoCp(CO) + pyridine", "eV": {"ωB97M-V": 0.64, "PBE0-D3(BJ)": 0.62, "r²SCAN-D4": 0.67, "B2GP-PLYP-D3(BJ)": -0.05}, "agreement": "They leave its sign open, as one is within 0.05 eV of zero, and span 0.72 eV (113% of ωB97M-V's).", "of_which_eV": {"zero-point": -0.03, "spin–orbit": 0.0}}, {"dissociative ionisation": "e⁻ + CoCp(CO)(py) → CoCp(CO)⁺ + pyridine + 2 e⁻", "eV": {"ωB97M-V": 7.84, "PBE0-D3(BJ)": 7.89, "r²SCAN-D4": 8.24, "B2GP-PLYP-D3(BJ)": 7.7}, "agreement": "They agree on its sign, and span 0.54 eV (7% of ωB97M-V's).", "of_which_eV": {"zero-point": -0.03, "spin–orbit": 0.0}, "dissociation_energy_of_CoCp(CO)(py)⁺_into_these_in_ωB97M-V_eV": 2.33}, {"dissociative ionisation": "e⁻ + CoCp(CO)(py) → CoCp(CO) + pyridine⁺ + 2 e⁻", "eV": {"ωB97M-V": 9.77, "PBE0-D3(BJ)": 9.57, "r²SCAN-D4": 9.48, "B2GP-PLYP-D3(BJ)": 9.08}, "agreement": "They agree on its sign, and span 0.69 eV (7% of ωB97M-V's).", "of_which_eV": {"zero-point": -0.08, "spin–orbit": 0.0}, "dissociation_energy_of_CoCp(CO)(py)⁺_into_these_in_ωB97M-V_eV": 4.26}, {"dissociative attachment": "e⁻ + CoCp(CO)(py) → CoCp(CO)⁻ + pyridine", "eV": {"ωB97M-V": -0.18, "PBE0-D3(BJ)": -0.19, "r²SCAN-D4": -0.4, "B2GP-PLYP-D3(BJ)": -0.4}, "agreement": "They agree on its sign, and span 0.22 eV (122% of ωB97M-V's).", "of_which_eV": {"zero-point": -0.09, "spin–orbit": 0.0}, "dissociation_energy_of_CoCp(CO)(py)⁻_into_these_in_ωB97M-V_eV": 0.38}, {"ion pair": "e⁻ + CoCp(CO)(py) → CoCp(CO)⁻ + pyridine⁺ + e⁻", "eV": {"ωB97M-V": 8.94, "PBE0-D3(BJ)": 8.76, "r²SCAN-D4": 8.42, "B2GP-PLYP-D3(BJ)": 8.73}, "agreement": "They agree on its sign, and span 0.52 eV (6% of ωB97M-V's).", "of_which_eV": {"zero-point": -0.15, "spin–orbit": 0.0}}]}], "notes": ["In ωB97M-V the lowest dissociative ionisation here is e⁻ + CoCp(CO)(py) → CoCp(py)⁺ + CO + 2 e⁻, at 6.46 eV. It's the lowest in the other methods too.", "In ωB97M-V the lowest dissociative attachment here is e⁻ + CoCp(CO)(py) → CoCp(CO)⁻ + pyridine, at -0.18 eV. It's the lowest in the other methods too."]}, "structures": [{"species": "CoCp(CO)(py)", "spin": "triplet", "⟨S²⟩_in_ωB97M-V": 2.06, "spins_relaxed": ["singlet", "triplet"], "electronic_energies_of_other_low_spins_over_this_one_eV": {"singlet": {"ωB97M-V": 0.05, "PBE0-D3(BJ)": 0.04, "r²SCAN-D4": -0.35, "B2GP-PLYP-D3(BJ)": -1.44}}, "in_ωB97X-D3(BJ)": {"parts": [{"part": "Co", "count": 1, "Hirshfeld_charge_e": 0.09, "Hirshfeld_spin": 1.86}, {"part": "Cp", "count": 1, "distances_Å": {"Co–C": [2.222, 2.224, 2.246, 2.27, 2.276]}, "Hirshfeld_charge_e": -0.23, "Hirshfeld_spin": 0.16}, {"part": "CO", "count": 1, "distances_Å": {"Co–C": 1.819}, "Hirshfeld_charge_e": -0.08, "Hirshfeld_spin": -0.08}, {"part": "py", "count": 1, "distances_Å": {"Co–N": 2.182}, "Hirshfeld_charge_e": 0.21, "Hirshfeld_spin": 0.06}], "angles_degrees": {"C–Co–Cp": [127], "C–Co–N": [103], "Cp–Co–N": [129]}, "zero_point_energy_eV": 4.981, "atoms_Å": "Co 0.000 0.000 0.000; C 0.515 -2.141 0.298; C -0.782 -2.061 -0.296; C -1.651 -1.432 0.637; C -0.890 -1.081 1.787; C 0.446 -1.532 1.581; H 1.390 -2.617 -0.148; H -1.068 -2.459 -1.270; H -2.710 -1.223 0.482; H -1.267 -0.584 2.681; H 1.265 -1.432 2.295; C -1.112 1.399 -0.337; O -1.961 2.161 -0.458; C 3.084 0.188 0.018; C 4.366 0.702 -0.162; C 4.504 1.979 -0.704; C 3.353 2.689 -1.043; C 2.113 2.093 -0.824; N 1.979 0.867 -0.305; H 2.925 -0.807 0.438; H 5.237 0.106 0.121; H 5.494 2.415 -0.861; H 3.407 3.693 -1.470; H 1.185 2.614 -1.070"}}, {"species": "CoCp(CO)(py)⁺", "spin": "doublet", "⟨S²⟩_in_ωB97M-V": 0.78, "spins_relaxed": ["doublet", "quartet"], "electronic_energies_of_other_low_spins_over_this_one_eV": {"quartet": {"ωB97M-V": 0.48, "PBE0-D3(BJ)": 0.55, "r²SCAN-D4": 1.07, "B2GP-PLYP-D3(BJ)": 0.75}}, "starts_relaxed": {"by the learned potential": 56, "by DFT": 6}, "in_ωB97X-D3(BJ)": {"parts": [{"part": "Co", "count": 1, "Hirshfeld_charge_e": 0.18, "Hirshfeld_spin": 0.96}, {"part": "Cp", "count": 1, "distances_Å": {"Co–C": [2.068, 2.073, 2.118, 2.132, 2.134]}, "Hirshfeld_charge_e": 0.27, "Hirshfeld_spin": 0.02}, {"part": "CO", "count": 1, "distances_Å": {"Co–C": 1.84}, "Hirshfeld_charge_e": 0.14, "Hirshfeld_spin": 0.0}, {"part": "py", "count": 1, "distances_Å": {"Co–N": 1.953}, "Hirshfeld_charge_e": 0.41, "Hirshfeld_spin": 0.01}], "angles_degrees": {"C–Co–Cp": [127], "C–Co–N": [98], "Cp–Co–N": [131]}, "zero_point_energy_eV": 5.07, "atoms_Å": "Co 0.000 0.000 0.000; C -1.009 1.378 1.279; C 0.148 0.921 1.917; C 1.277 1.229 1.066; C 0.807 1.957 -0.059; C -0.608 1.982 0.018; H -2.033 1.278 1.638; H 0.195 0.381 2.863; H 2.318 0.994 1.289; H 1.412 2.343 -0.880; H -1.281 2.441 -0.706; C -1.459 -0.627 -0.929; O -2.390 -0.961 -1.472; C 2.089 -1.914 -0.389; C 2.805 -3.095 -0.247; C 2.303 -4.088 0.595; C 1.098 -3.861 1.260; C 0.438 -2.655 1.059; N 0.928 -1.701 0.252; H 2.449 -1.106 -1.031; H 3.744 -3.227 -0.789; H 2.844 -5.028 0.730; H 0.666 -4.609 1.928; H -0.509 -2.435 1.556"}}, {"species": "CoCp(CO)(py)⁻", "spin": "doublet", "⟨S²⟩_in_ωB97M-V": 1.78, "spins_relaxed": ["doublet", "quartet"], "electronic_energies_of_other_low_spins_over_this_one_eV": {"quartet": {"ωB97M-V": 0.15, "PBE0-D3(BJ)": 0.21, "r²SCAN-D4": 0.38, "B2GP-PLYP-D3(BJ)": 0.15}}, "starts_relaxed": {"by the learned potential": 56, "by DFT": 5}, "in_ωB97X-D3(BJ)": {"parts": [{"part": "Co", "count": 1, "Hirshfeld_charge_e": 0.13, "Hirshfeld_spin": 1.85}, {"part": "Cp", "count": 1, "distances_Å": {"Co–C": [2.333, 2.333, 2.354, 2.354, 2.391]}, "Hirshfeld_charge_e": -0.43, "Hirshfeld_spin": 0.15}, {"part": "CO", "count": 1, "distances_Å": {"Co–C": 1.803}, "Hirshfeld_charge_e": -0.16, "Hirshfeld_spin": -0.15}, {"part": "py", "count": 1, "distances_Å": {"Co–N": 1.987}, "Hirshfeld_charge_e": -0.55, "Hirshfeld_spin": -0.84}], "angles_degrees": {"C–Co–Cp": [125], "C–Co–N": [105], "Cp–Co–N": [130]}, "zero_point_energy_eV": 4.84, "atoms_Å": "Co 0.000 0.000 0.000; C 0.425 -2.281 0.242; C -0.885 -2.159 -0.310; C -1.712 -1.532 0.662; C -0.909 -1.223 1.794; C 0.411 -1.705 1.539; H 1.291 -2.716 -0.260; H -1.200 -2.507 -1.295; H -2.765 -1.273 0.535; H -1.245 -0.728 2.706; H 1.263 -1.616 2.215; C -1.156 1.255 -0.584; O -1.983 1.986 -0.931; C 2.979 0.083 0.008; C 4.244 0.581 -0.191; C 4.441 1.875 -0.752; C 3.247 2.582 -1.080; C 2.014 2.021 -0.853; N 1.809 0.763 -0.306; H 2.839 -0.910 0.439; H 5.099 -0.042 0.094; H 5.436 2.295 -0.921; H 3.290 3.586 -1.518; H 1.104 2.572 -1.108"}}], "notes_on_the_results": {"doubts": ["The double hybrid lies 0.72 eV outside the other functionals' range for e⁻ + CoCp(CO)(py) → CoCp(py) + CO⁺ + 2 e⁻ (and over 0.6 eV for 4 more thresholds). Either side may be wrong, as where one determinant describes a species badly.", "The methods disagree on the spin of CoCp(CO)(py): the singlet is lower in r²SCAN-D4 and B2GP-PLYP-D3(BJ), by up to 1.44 eV. The relaxed CoCp(CO)(py) is taken as the triplet in every method.", "In the reference determinant of B2GP-PLYP-D3(BJ), CoCp(CO)(py) is a mixture of spins (⟨S²⟩ is 2.53, against 2.00 for a pure triplet), which makes B2GP-PLYP-D3(BJ) less sure.", "In the reference determinant of B2GP-PLYP-D3(BJ), CoCp(CO)(py)⁺ is a mixture of spins (⟨S²⟩ is 0.93, against 0.75 for a pure doublet), which makes B2GP-PLYP-D3(BJ) less sure.", "In ωB97M-V, CoCp(CO)(py)⁻ is a mixture of spins (⟨S²⟩ is 1.78, against 0.75 for a pure doublet), and no energy is corrected for that.", "In the reference determinant of B2GP-PLYP-D3(BJ), Co(CO)(py) is a mixture of spins (⟨S²⟩ is 1.57, against 0.75 for a pure doublet), which makes B2GP-PLYP-D3(BJ) less sure.", "In B2GP-PLYP-D3(BJ), Co(CO)(py) slid away from the electronic state that it started in.", "The triplet of Co(CO)(py)⁻ lies too close to its singlet to be sure of its spin.", "In ωB97M-V, Co(CO)(py)⁻ is a mixture of spins (⟨S²⟩ is 1.25, against 0.00 for a pure singlet), and no energy is corrected for that.", "In ωB97M-V, CoCp(py)⁻ is a mixture of spins (⟨S²⟩ is 1.71, against 0.75 for a pure doublet), and no energy is corrected for that.", "The methods disagree on the spin of CoCp(CO)⁺: the doublet is lower in r²SCAN-D4, by up to 0.11 eV. The relaxed CoCp(CO)⁺ is taken as the quartet in every method.", "In ωB97M-V, CoCp(CO)⁻ is a mixture of spins (⟨S²⟩ is 0.94, against 0.75 for a pure doublet), and no energy is corrected for that.", "In the reference determinant of B2GP-PLYP-D3(BJ), CoCp(CO)(py)⁺ at the neutral's structure is a mixture of spins (⟨S²⟩ is 1.32, against 0.75 for a pure doublet), which makes B2GP-PLYP-D3(BJ) less sure.", "In ωB97M-V, CoCp(CO)(py)⁻ at the neutral's structure is a mixture of spins (⟨S²⟩ is 1.78, against 0.75 for a pure doublet), and no energy is corrected for that.", "In the reference determinant of B2GP-PLYP-D3(BJ), CoCp(CO)(py) at the anion's structure is a mixture of spins (⟨S²⟩ is 2.58, against 2.00 for a pure triplet), which makes B2GP-PLYP-D3(BJ) less sure."]}, "run_times": ["ωB97X-D3(BJ) relaxations of a neutral species, with its vibrations, and its single points in four functionals and with spin–orbit coupling, and its ions at that structure, its Hartree–Fock orbitals and its dipole in small fields, in PySCF, 2 runs (22 to 24 atoms): 3,491 to 4,306 s each on 16 vCPUs (AMD EPYC, Intel Xeon).", "search over the ions' shapes, conformers and spins, with the learned potential OrbMol-v2, 6 runs (10 to 24 atoms): 28 to 281 s each on 4 vCPUs (AMD EPYC).", "ωB97X-D3(BJ) relaxations of a cation, with its vibrations, and its single points in four functionals and with spin–orbit coupling, in PySCF, 2 runs (22 to 24 atoms): 2,583 to 5,690 s each on 16 vCPUs (AMD EPYC).", "ωB97X-D3(BJ) relaxations of an anion, with its vibrations, and its single points in four functionals and with spin–orbit coupling, in PySCF, 2 runs (22 to 24 atoms): 3,787 to 5,894 s each on 16 vCPUs (AMD EPYC, Intel Xeon).", "search over shapes, conformers and spins, with the learned potential OrbMol-v2 (14 atoms): 33 s on 4 vCPUs (AMD EPYC).", "ωB97X-D3(BJ) relaxations of a neutral species, with its vibrations, and its single points in four functionals and with spin–orbit coupling, and its ions at that structure, its Hartree–Fock orbitals and its dipole in small fields, in PySCF, 2 runs (13 to 14 atoms): 2,057 to 2,532 s each on 8 vCPUs (AMD EPYC).", "ωB97X-D3(BJ) relaxations of a cation, with its vibrations, and its single points in four functionals and with spin–orbit coupling, in PySCF, 2 runs (13 to 14 atoms): 1,116 to 1,399 s each on 8 vCPUs (AMD EPYC).", "ωB97X-D3(BJ) relaxations of an anion, with its vibrations, and its single points in four functionals and with spin–orbit coupling, in PySCF, 2 runs (13 to 14 atoms): 1,872 to 2,525 s each on 8 vCPUs (AMD EPYC, Intel Xeon).", "ωB97X-D3(BJ) relaxations of a neutral species, with its vibrations, and its single points in four functionals and with spin–orbit coupling, and its ions at that structure, its Hartree–Fock orbitals and its dipole in small fields, in PySCF, 3 runs (2 to 11 atoms): 21 to 590 s each on 4 vCPUs (AMD EPYC).", "ωB97X-D3(BJ) relaxations of a cation, with its vibrations, and its single points in four functionals and with spin–orbit coupling, in PySCF, 3 runs (2 to 11 atoms): 26 to 1,861 s each on 4 vCPUs (AMD EPYC, Intel Xeon).", "ωB97X-D3(BJ) relaxations of an anion, with its vibrations, and its single points in four functionals and with spin–orbit coupling, in PySCF (10 atoms): 441 s on 4 vCPUs (AMD EPYC).", "ωB97X-D3(BJ) relaxations of an anion, in PySCF, 2 runs (2 to 11 atoms): 14 to 216 s each on 4 vCPUs (AMD EPYC)."]}